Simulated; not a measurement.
{"material": "amorphous SiO₂/largely crystalline HfO₂ with an oxide layer of W, at 10.9×10¹⁴ cations/cm²", "family": "thinner and thicker dipole layers between amorphous silica and largely crystalline hafnia", "design": {"dopant": "W", "codopant": null, "share": 50, "cations": 12}, "added_cations_1e14_per_cm2": {"W": 10.88}, "method": "Learned potentials made this structure. NEP89 quenched the two films, and PET-MAD relaxed them, and then, with every mass set to 25 u, melted the middle of the stack at 5000 K, held it at 3200 K for 4.5 ps, cooled it to 1400 K in 9 ps and then to 100 K, and relaxed it. r²SCAN at 500 eV (PAW, Γ point, dipole correction) then relaxed it for up to 12 steps, towards 0.12 eV/Å. Atoms tagged 0 stayed where the potentials put them, and those tagged 2 moved as one body. The undoped stacks' and crystalline oxides' values were calculated beforehand in the DFT code, with the same PAW files. A threshold shift is the vacuum step of a blank, which is the same stack with a layer of HfO₂, less this stack's. Each film's order is measured by the strongest Bragg peak of its outermost 12 cations, which is 1 in a perfect crystal. With only that many atoms, even a glass has a sizeable peak by chance. They are mostly atoms that are held during the melt, so either film can be less ordered nearer the layer. A cell counts only if a chain of bonds to oxygen joins the silica to the hafnia. By our own rule, a bond is within 1.25 times the sum of two covalent radii, or 3.1 Å for Ag, Cd, Hg, Tl, Pb, Bi and Po. This test wasn't applied to the blank's cells, or to those of the check against measurements. The blank's layer has as many cations as this one. What HSE06 adds to the blank is taken from a blank with eight.", "check_against_measurements": "At this dose the method failed its check. With La, Al and Y, mean shifts from the blank were 0.37 V off, where predicting no shift gives 0.29, though the three came out in the measured order. From the stack with no layer, which wasn't the check's zero, they were 0.20 V off. The measured values were interpolated or scaled from other doses, and the other elements and quantities are unchecked at this one. No measured shift was compared for W.", "limits": "There is no silicon channel, gate metal or fixed charge, and the layer was put at the interface by hand. The potentials have no explicit long-range electrostatics. PET-MAD's energies favour large dipoles more than r²SCAN's do, so it probably exaggerates differences between layers. The slab's free faces can set its gap. The melt's height is fixed by an assumed volume for each oxide, which the added thickness mostly repeats.", "zero_of_the_shifts": "The blank only adds HfO₂ to HfO₂, which should shift nothing, yet its vacuum step lies 0.41 ± 0.05 V from that of the stack with no layer, for an unknown cause. So the zero of these shifts is unsure by about that much, and those from the blank were mostly more negative than the measured ones. This layer's mean shift is negative from the blank and positive from the stack with no layer, so the calculation doesn't show which way it moves a threshold.", "threshold_shift_of_all_cells_V": {"mean": -0.392, "standard_error": 0.086, "cells": 108, "mean_from_the_stack_with_no_layer": 0.01}, "r2SCAN": {"vacuum_step_hafnia_less_silica_eV": -1.588, "slab_gap_eV": 2.576, "highest_filled_state_shares": {"O": 0.97, "Si": 0.0, "Hf": 0.0, "W": 0.02}, "lowest_empty_state_shares": {"O": 0.4, "Si": 0.02, "Hf": 0.0, "W": 0.58}, "threshold_shift_V": -0.241, "largest_force_left_eV_per_angstrom": 0.86, "dopants": {"W": {"effective_coordination_number": 4.53, "oxygen_bond_angstrom": 1.834, "share_of_its_oxygens_on_Si": 0.15, "share_of_its_oxygens_on_Hf": 0.63}}, "strongest_Bragg_peak_of_the_outermost": {"Hf": 1.0, "Si": 0.39}, "fewest_bonds_to_cut_to_part_the_films": 5, "Si_O_Si_bridges": 44, "oxygens_on_one_Si": 8, "O_O_bonds": 0}, "structure_from_the_learned_potentials": {"cell_angstrom": [10.5, 10.5, 33.0], "elements": "O Si O O O O Si O O O Si O O O Si O O Si O Si O Si O O O Si O Si Si O Si Si O O O O Si O O O O O Si O O O O O Si Si Si Si O O O O O O O O Si O O Si Si Si O O Si O Si O O Hf O Hf Hf Hf Hf O Hf O Hf Hf O O Hf O Hf O Hf O Hf O O Hf O O O Hf O Hf O O O O O O O O O O Hf O O O O O O O O O O O Hf Hf Hf O Hf O O Hf O O O O Hf O Hf O Hf O O O O W O O O O O O O W W O O W W O O O O O W O W O O O O O O O O O W O W O O W W O W O O O O O O O", "tags": "010100001001101001000101011101000010001111011110110101011011111010010011112211221221121212112222111112212221122121222111122212211112121112222121111111111111111111111111111111111111111111111111", "positions_angstrom": [[2.121, 7.28, 5.282], [6.563, 8.713, 9.999], [10.264, 1.556, 8.017], [5.697, 3.586, 13.159], [2.691, 8.242, 7.772], [8.355, 8.876, 6.837], [4.831, 10.38, 6.166], [0.05, 10.174, 6.056], [4.063, 9.112, 14.97], [6.27, 8.581, 8.405], [0.687, 0.964, 6.794], [2.692, 8.895, 11.505], [1.099, 2.488, 10.172], [10.127, 7.461, 5.653], [1.404, 7.928, 11.317], [0.096, 8.623, 8.069], [5.405, 4.219, 6.432], [6.099, 5.88, 9.994], [1.073, 3.748, 7.622], [0.381, 2.865, 8.776], [3.674, 9.359, 5.588], [8.727, 4.515, 10.338], [3.021, 3.514, 5.759], [8.072, 8.772, 10.614], [0.8, 4.905, 5.298], [6.176, 3.541, 11.624], [0.736, 6.196, 16.77], [6.033, 2.847, 14.533], [0.868, 6.426, 5.866], [7.782, 3.64, 11.36], [1.425, 3.586, 6.047], [3.498, 0.993, 8.389], [4.831, 1.484, 5.692], [4.603, 10.494, 7.758], [5.896, 10.082, 10.501], [6.742, 6.724, 6.675], [9.913, 8.779, 6.607], [4.023, 2.496, 7.991], [3.262, 0.594, 9.929], [1.151, 3.197, 12.706], [6.142, 3.845, 21.9], [9.897, 5.256, 11.16], [6.857, 8.356, 6.919], [5.473, 4.851, 11.044], [9.397, 8.344, 16.255], [9.499, 3.664, 9.22], [7.69, 5.612, 9.721], [1.055, 6.288, 7.485], [0.33, 3.56, 14.058], [10.136, 6.04, 12.552], [1.317, 7.613, 8.375], [9.12, 8.678, 11.848], [0.813, 2.128, 5.644], [0.09, 8.864, 11.205], [2.126, 0.716, 7.536], [4.289, 0.346, 12.326], [1.666, 0.725, 11.995], [6.137, 9.443, 5.923], [5.637, 2.172, 10.942], [1.541, 7.183, 9.894], [2.974, 10.495, 11.416], [6.994, 0.802, 12.656], [9.998, 4.939, 13.735], [5.452, 5.758, 7.046], [5.732, 0.71, 11.633], [3.242, 7.932, 6.254], [4.287, 6.706, 6.439], [5.871, 7.368, 10.583], [4.372, 2.923, 6.448], [5.309, 5.519, 8.652], [0.73, 1.999, 11.693], [9.03, 7.239, 12.619], [3.278, 9.353, 21.793], [6.256, 8.248, 23.693], [2.596, 3.377, 25.697], [4.346, 4.792, 26.182], [4.358, 8.57, 17.379], [9.754, 3.359, 23.609], [4.346, 10.039, 26.196], [6.1, 5.904, 25.902], [4.244, 7.462, 20.913], [9.595, 3.374, 25.701], [0.846, 4.789, 26.182], [2.644, 8.418, 23.597], [2.34, 0.36, 19.024], [2.596, 0.652, 25.9], [9.515, 8.417, 23.592], [4.345, 8.665, 27.668], [0.517, 0.851, 22.466], [7.842, 3.416, 27.655], [0.554, 8.121, 17.478], [9.638, 4.798, 22.149], [9.597, 2.123, 27.284], [2.595, 8.625, 25.712], [4.342, 3.42, 27.653], [0.847, 10.037, 26.196], [7.788, 8.588, 21.233], [7.906, 7.205, 23.705], [0.804, 1.994, 24.209], [10.348, 3.617, 20.415], [2.305, 6.939, 22.114], [7.848, 4.789, 26.186], [0.845, 6.223, 27.713], [7.878, 9.753, 24.073], [4.346, 0.98, 27.713], [6.093, 3.379, 25.698], [6.093, 8.627, 25.713], [0.986, 4.72, 23.92], [0.791, 2.958, 22.092], [0.846, 0.979, 27.714], [0.849, 3.418, 27.653], [9.652, 9.877, 22.149], [2.596, 7.37, 27.292], [10.455, 4.383, 18.448], [7.851, 6.223, 27.716], [9.596, 0.646, 25.905], [6.098, 0.652, 25.902], [7.47, 0.395, 17.687], [0.736, 7.238, 23.944], [8.3, 3.35, 20.16], [1.005, 9.775, 23.895], [9.597, 5.902, 25.898], [9.594, 8.623, 25.711], [4.346, 6.224, 27.712], [7.77, 0.243, 22.188], [7.844, 10.037, 26.198], [6.096, 2.127, 27.283], [3.175, 4.141, 21.849], [2.528, 3.02, 23.5], [9.11, 1.771, 22.641], [6.705, 5.497, 18.057], [2.597, 2.128, 27.282], [4.542, 7.414, 23.138], [2.595, 5.904, 25.897], [2.259, 0.784, 15.118], [9.966, 7.297, 21.813], [6.606, 4.673, 19.991], [7.846, 0.978, 27.718], [9.598, 7.37, 27.292], [0.846, 8.665, 27.668], [6.098, 7.372, 27.294], [4.488, 4.347, 24.092], [7.841, 8.664, 27.669], [7.722, 4.111, 24.054], [5.632, 3.847, 15.752], [8.019, 9.46, 16.692], [9.657, 1.616, 12.01], [8.352, 0.097, 15.205], [6.557, 2.92, 18.367], [4.904, 1.201, 20.95], [8.078, 8.465, 18.497], [3.198, 6.213, 19.78], [9.392, 2.11, 18.034], [3.889, 0.308, 15.359], [3.056, 4.405, 20.077], [4.366, 1.998, 23.558], [4.675, 6.678, 16.526], [7.861, 1.88, 18.878], [0.665, 6.041, 22.412], [5.895, 9.757, 22.329], [4.735, 8.461, 19.267], [7.595, 2.465, 14.436], [9.027, 9.84, 12.974], [6.474, 8.741, 16.352], [1.176, 4.451, 17.13], [0.064, 1.382, 20.233], [6.042, 5.536, 16.417], [5.787, 6.276, 20.816], [2.435, 8.407, 17.318], [5.161, 1.515, 14.711], [10.003, 2.167, 14.404], [6.716, 1.662, 23.327], [7.622, 0.737, 20.273], [10.496, 7.888, 19.377], [4.699, 3.938, 19.626], [2.756, 4.658, 17.827], [6.034, 3.317, 23.576], [0.07, 10.196, 17.697], [4.282, 0.414, 22.329], [1.094, 5.279, 20.751], [1.317, 2.391, 17.308], [8.649, 1.082, 13.617], [8.752, 7.731, 20.006], [1.258, 3.958, 15.306], [0.893, 1.113, 18.537], [7.236, 6.163, 15.383], [2.518, 1.188, 22.342], [4.151, 9.833, 24.141], [8.331, 6.031, 19.975], [4.278, 0.135, 17.105], [1.105, 6.789, 12.449], [1.859, 3.083, 19.707]]}, "structure_after_r2SCAN": {"cell_angstrom": [10.5, 10.5, 33.0], "elements": "O Si O O O O Si O O O Si O O O Si O O Si O Si O Si O O O Si O Si Si O Si Si O O O O Si O O O O O Si O O O O O Si Si Si Si O O O O O O O O Si O O Si Si Si O O Si O Si O O Hf O Hf Hf Hf Hf O Hf O Hf Hf O O Hf O Hf O Hf O Hf O O Hf O O O Hf O Hf O O O O O O O O O O Hf O O O O O O O O O O O Hf Hf Hf O Hf O O Hf O O O O Hf O Hf O Hf O O O O W O O O O O O O W W O O W W O O O O O W O W O O O O O O O O O W O W O O W W O W O O O O O O O", "tags": "010100001001101001000101011101000010001111011110110101011011111010010011112211221221121212112222111112212221122121222111122212211112121112222121111111111111111111111111111111111111111111111111", "positions_angstrom": [[2.121, 7.28, 5.282], [6.601, 8.734, 9.997], [10.264, 1.556, 8.017], [5.857, 3.774, 13.244], [2.691, 8.242, 7.772], [8.355, 8.876, 6.837], [4.831, 10.38, 6.166], [0.05, 10.174, 6.056], [4.923, 8.997, 14.602], [6.27, 8.581, 8.405], [0.687, 0.964, 6.794], [2.749, 8.91, 11.501], [1.171, 2.506, 10.134], [10.127, 7.461, 5.653], [1.47, 7.936, 11.306], [0.096, 8.623, 8.069], [5.405, 4.219, 6.432], [6.12, 5.9, 9.983], [1.073, 3.748, 7.622], [0.381, 2.865, 8.776], [3.674, 9.359, 5.588], [8.752, 4.538, 10.366], [3.021, 3.514, 5.759], [8.11, 8.768, 10.629], [0.8, 4.905, 5.298], [6.214, 3.6, 11.681], [1.324, 6.126, 16.789], [6.18, 2.898, 14.543], [0.868, 6.426, 5.866], [7.813, 3.648, 11.37], [1.425, 3.586, 6.047], [3.498, 0.993, 8.389], [4.831, 1.484, 5.692], [4.603, 10.494, 7.758], [5.966, 10.13, 10.469], [6.742, 6.724, 6.675], [9.913, 8.779, 6.607], [4.023, 2.496, 7.991], [3.319, 0.602, 9.937], [1.275, 3.245, 12.678], [7.105, 3.865, 22.055], [9.915, 5.26, 11.216], [6.857, 8.356, 6.919], [5.507, 4.874, 11.041], [10.218, 8.593, 16.031], [9.524, 3.674, 9.254], [7.717, 5.625, 9.718], [1.055, 6.288, 7.485], [0.522, 3.586, 14.083], [10.229, 6.057, 12.588], [1.317, 7.613, 8.375], [9.19, 8.681, 11.836], [0.813, 2.128, 5.644], [0.148, 8.859, 11.168], [2.126, 0.716, 7.536], [4.379, 0.312, 12.345], [1.763, 0.768, 12.004], [6.137, 9.443, 5.923], [5.632, 2.219, 11.062], [1.586, 7.186, 9.885], [3.05, 10.501, 11.426], [7.109, 0.784, 12.618], [10.195, 4.98, 13.802], [5.452, 5.758, 7.046], [5.815, 0.72, 11.641], [3.242, 7.932, 6.254], [4.287, 6.706, 6.439], [5.908, 7.388, 10.577], [4.372, 2.923, 6.448], [5.309, 5.519, 8.652], [0.858, 2.052, 11.668], [9.122, 7.264, 12.648], [4.292, 9.352, 21.975], [7.112, 8.222, 23.785], [3.571, 3.272, 25.812], [5.322, 4.687, 26.298], [5.098, 8.525, 17.412], [10.683, 3.231, 23.711], [5.321, 9.934, 26.312], [7.076, 5.799, 26.018], [5.073, 7.521, 20.998], [10.57, 3.269, 25.816], [1.821, 4.684, 26.298], [3.625, 8.367, 23.702], [3.338, 0.44, 19.157], [3.571, 0.547, 26.016], [10.435, 8.342, 23.708], [5.32, 8.56, 27.784], [1.502, 0.747, 22.592], [8.817, 3.311, 27.771], [1.298, 8.12, 17.346], [10.573, 4.704, 22.276], [10.572, 2.018, 27.4], [3.57, 8.521, 25.828], [5.318, 3.315, 27.769], [1.822, 9.932, 26.312], [8.892, 8.768, 20.87], [8.794, 7.195, 23.686], [1.723, 1.893, 24.322], [11.269, 3.565, 20.52], [3.197, 6.975, 22.173], [8.823, 4.684, 26.302], [1.821, 6.119, 27.829], [8.812, 9.71, 24.154], [5.322, 0.876, 27.828], [7.068, 3.274, 25.814], [7.069, 8.522, 25.828], [1.941, 4.615, 24.031], [1.725, 2.834, 22.191], [1.822, 0.874, 27.83], [1.824, 3.313, 27.769], [10.641, 9.773, 22.271], [3.572, 7.266, 27.408], [11.351, 4.309, 18.593], [8.827, 6.118, 27.832], [10.571, 0.541, 26.021], [7.073, 0.547, 26.018], [8.679, 0.042, 17.921], [1.663, 7.138, 24.062], [9.171, 3.365, 20.067], [1.97, 9.707, 24.042], [10.573, 5.797, 26.014], [10.569, 8.518, 25.827], [5.321, 6.12, 27.828], [8.735, 0.098, 22.118], [8.82, 9.932, 26.314], [7.072, 2.022, 27.399], [4.162, 4.031, 21.972], [3.403, 2.945, 23.624], [10.006, 1.65, 22.756], [7.488, 5.286, 18.226], [3.572, 2.023, 27.398], [5.424, 7.301, 23.307], [3.57, 5.799, 26.013], [2.616, 0.071, 14.935], [10.891, 7.22, 21.896], [7.522, 4.826, 20.225], [8.822, 0.873, 27.834], [10.573, 7.265, 27.408], [1.822, 8.56, 27.784], [7.073, 7.268, 27.409], [5.539, 4.343, 24.188], [8.817, 8.559, 27.785], [8.663, 3.843, 24.156], [6.021, 3.824, 15.866], [8.695, 9.427, 16.546], [9.767, 1.683, 11.955], [8.564, 0.154, 15.18], [7.48, 2.552, 17.993], [5.705, 1.179, 21.014], [9.095, 7.967, 18.208], [4.163, 6.105, 19.889], [10.303, 2.026, 17.946], [4.318, 0.042, 15.105], [4.032, 4.316, 20.209], [5.255, 2.005, 23.819], [5.448, 6.591, 16.703], [8.806, 1.889, 18.869], [1.57, 6.004, 22.506], [6.855, 9.554, 22.249], [5.4, 8.478, 19.306], [7.726, 2.454, 14.343], [9.149, 9.877, 12.935], [7.088, 8.678, 16.524], [1.88, 4.406, 17.115], [0.94, 1.402, 20.253], [6.722, 5.372, 16.613], [6.723, 6.438, 20.949], [3.188, 8.207, 17.158], [5.179, 1.654, 14.605], [10.152, 2.199, 14.364], [7.301, 1.4, 23.105], [8.403, 0.874, 20.36], [11.506, 7.802, 19.344], [5.688, 3.873, 19.722], [3.496, 4.674, 17.668], [6.922, 3.202, 23.68], [1.164, 10.143, 17.813], [5.388, 0.45, 22.504], [2.07, 5.172, 20.905], [2.27, 2.352, 17.324], [8.798, 1.133, 13.529], [9.749, 7.638, 19.834], [1.521, 3.853, 15.311], [1.874, 1.109, 18.596], [7.898, 5.929, 15.524], [3.524, 1.1, 22.563], [5.267, 9.718, 24.27], [9.297, 5.946, 20.157], [4.755, -0.034, 16.856], [1.186, 6.806, 12.441], [2.806, 3.069, 19.759]]}, "notes_on_the_results": {"note": "This is one small cell. Its step scatters from cell to cell by 0.6 to 1.2 V, depending on the layer, so only the mean of many is a prediction. A state's shares are as the DFT code divides it among the atoms, and another division would give other shares. In 25 of the 108 cells in the mean, cutting 3 bonds or fewer would part the two films. The other 83 have a mean shift of −0.36 ± 0.10 V."}, "run_times": ["melt and quench of 2 cells with the learned potential PET-MAD, 64 runs (192 atoms): 2,823 to 6,207 s each on 4 vCPUs (AMD EPYC, Intel Xeon).", "r²SCAN relaxation, 128 runs (192 atoms): 179 to 1,510 s each on 16 vCPUs (AMD EPYC, Intel Xeon).", "HSE06 single point, 4 runs (192 atoms): 663 to 1,367 s each on 16 vCPUs (AMD EPYC, Intel Xeon)."]}